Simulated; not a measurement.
{"formula": "Mg2Zn3Ga8", "space_group": "C2/m", "property": "electric field gradients and quadrupole couplings", "method": {"name": "r²SCAN", "program": "dft", "known_error": "In our tests on 74 crystals, 83 quadrupole couplings of various elements lay typically 10% from the measured ones, and within 25% four times in five, though small ones can be far off."}, "notes": ["The gradients are for atoms at rest. Vzz is the tensor's principal value of largest size. A coupling is the size of eQVzz/h, for the isotope's tabulated quadrupole moment Q (Stone, IAEA, INDC(NDS)-0833, 2021). A site's number counts its element's sites in the structure's order."], "caution": "Some of these results are doubtful; see the notes after them.", "structure": {"cell": {"a": 8.445, "b": 8.765, "c": 7.267, "beta": 117.04}, "sites": [["Mg", "4i", 0.2848, 0, 0.8211], ["Zn", "2a", 0, 0, 0], ["Zn", "4h", 0, 0.2256, 0.5], ["Ga", "4i", 0.1487, 0, 0.391], ["Ga", "4i", 0.4062, 0, 0.2965], ["Ga", "8j", 0.0816, 0.2527, 0.8847]], "relaxed_in": "r²SCAN", "starting_structure": "a calculated one from the Alexandria database"}, "values": {"sites": {"Mg": {"Vzz_1e21_V_per_m2": -0.45, "asymmetry": 0.91, "isotope": "25Mg", "quadrupole_coupling_size_MHz": 2.14, "highest_NQR_line_MHz": 0.575}, "Zn1": {"Vzz_1e21_V_per_m2": 4.47, "asymmetry": 0.31, "isotope": "67Zn", "quadrupole_coupling_size_MHz": 13.2, "highest_NQR_line_MHz": 3.88}, "Zn2": {"Vzz_1e21_V_per_m2": 4.7, "asymmetry": 0.77, "isotope": "67Zn", "quadrupole_coupling_size_MHz": 13.9, "highest_NQR_line_MHz": 3.8}, "Ga1": {"Vzz_1e21_V_per_m2": -8.29, "asymmetry": 0.11, "Vzz_axis": "at 32° to its shortest bond (to Zn)", "isotope": "69Ga", "quadrupole_coupling_size_MHz": 34.3, "highest_NQR_line_MHz": 17.2}, "Ga2": {"Vzz_1e21_V_per_m2": 5.06, "asymmetry": 0.57, "Vzz_axis": "at 60° to its shortest bond (to Ga)", "isotope": "69Ga", "quadrupole_coupling_size_MHz": 20.9, "highest_NQR_line_MHz": 11.0}, "Ga3": {"Vzz_1e21_V_per_m2": -1.75, "asymmetry": 0.75, "Vzz_axis": "at 48° to its shortest bond (to Ga)", "isotope": "69Ga", "quadrupole_coupling_size_MHz": 7.24, "highest_NQR_line_MHz": 3.95}}}, "ground_state": {"method": "r²SCAN", "program": "dft", "energy_above_hull_meV_per_atom": 81, "magnetic_order": "none"}, "notes_on_the_results": {"notes": ["By Löwdin's projections, Ga1's p orbital along the axis of Vzz holds 1.00 electrons, and the two across it 0.75 each on average; Ga2's p orbital along the axis of Vzz holds 0.73 electrons, and the two across it 0.84 each on average; Ga3's p orbital along the axis of Vzz holds 0.86 electrons, and the two across it 0.88 each on average. These counts move charge from anions to cations, so they compare only between sites with like neighbours, and to about 0.03 electron. In our tests such counts followed large changes of a gradient, but not always those of about 10%.", "At Mg, Zn1 and Zn2, a coarser mesh of k-points may change the gradient by up to a quarter, or by 0.04 × 10²¹ V/m² where it is small.", "Where the asymmetry is near 1, Vzz's sign and axis say little."]}, "run_times": {"this_property": ["r²SCAN single point with electric field gradients, 2 runs (13 atoms): 13 s (360 k-points) and 25 s (864 k-points) on 16 vCPUs (AMD EPYC).", "r²SCAN single point (13 atoms, 360 k-points): 20 s on 16 vCPUs (AMD EPYC).", "Together these used 15 vCPU-minutes."]}}